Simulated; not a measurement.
{"formula": "MgV6O15", "space_group": "Cm", "property": "lattice thermal conductivity", "of": {"temperature_K": 300}, "method": {"name": "harmonic phonons by finite displacements in r²SCAN+U", "program": "Our DFT code for the forces and phonopy 4.13 for the interpolation, with our own scripts for the force constants and sums", "known_error": "In our tests of r²SCAN, 11 of 136 crystals with a measured structure had an imaginary mode, and in 7 crystals whose lowest mode was at 20i to 73i cm⁻¹, VASP's lay within 9 cm⁻¹ of it."}, "notes": ["The electrons are smeared by 0.15 eV, which weakens any anomaly that comes from the Fermi surface.", "r²SCAN can invent an imaginary mode in a magnetic metal: in our test it gave a stable ferromagnet (hcp Co) a large one, in two programs.", "The k-points can move a metal's low modes far: in our tests a denser mesh raised one by half in one metal, and made a large imaginary one real in another.", "The spectrum is that of this magnetic state, and weak moments that the real metal lacks could hide an instability.", "Wavevectors q are in the reciprocal axes of the conventional cell.", "The remaining notes are on the crystal's structure and ground state.", "r²SCAN+U can choose the wrong magnetic order, or give one to a crystal that really has none.", "A U can give moments to a compound with one d electron that really has none, as it does the metal SrVO₃, and VO₂, whose ions really pair."], "caution": "Some of these results are doubtful; see the notes after them.", "values": {"conductivity_W_per_m_K": null}, "structure": {"cell": {"a": 15.172, "b": 3.616, "c": 10.023, "beta": 102.16}, "sites": [["Mg", "2a", -0.0423, 0, 0.0245], ["V", "2a", 0.0896, 0, 0.5831], ["V", "2a", 0.153, 0, 0.2683], ["V", "2a", 0.299, 0, 0.5437], ["V", "2a", 0.5163, 0, 0.7807], ["V", "2a", 0.7412, 0, 0.0954], ["V", "2a", 0.7552, 0, 0.7721], ["O", "2a", 0.046, 0, 0.1991], ["O", "2a", 0.0473, 0, 0.7675], ["O", "2a", 0.1654, 0, 0.4636], ["O", "2a", 0.2121, 0, 0.1143], ["O", "2a", 0.2311, 0, 0.7308], ["O", "2a", 0.3244, 0, 0.399], ["O", "2a", 0.4179, 0, 0.6741], ["O", "2a", 0.4989, 0, 0.9444], ["O", "2a", 0.6047, 0, 0.6476], ["O", "2a", 0.6911, 0, 0.2584], ["O", "2a", 0.6974, 0, 0.9199], ["O", "2a", 0.7873, 0, 0.5907], ["O", "2a", 0.8503, 0, 0.1187], ["O", "2a", 0.8571, 0, 0.8595], ["O", "2a", 0.9956, 0, 0.4822]], "relaxed_in": "r²SCAN+U (U = 1 eV on V)", "starting_structure": "a calculated one from the Materials Project"}, "ground_state": {"method": "r²SCAN+U", "program": "our DFT code", "energy_above_hull_meV_per_atom": 44, "magnetic_order": "ferromagnetic", "kind_of_order_is_decided_in_this_method": false}, "notes_on_the_results": {"notes": ["No conductivity was calculated, since the Boltzmann equation needs every phonon to be real.", "The imaginary modes weren't calculated again with more k-points, although too few can make one where the bands are steep.", "There are imaginary modes at 2 of the 6 wavevectors that were calculated. The lowest calculated mode is 603i cm⁻¹ at q = (1/2, 1/2, 1/2). It has 95% of its kinetic energy on O, and moves the atoms mostly along b. O moves furthest. So the crystal, as calculated, would distort at 0 K. But the noise in the force constants is put at 0.13 eV/Å², far above the usual. With a Hubbard U that can mean that the slightest shifts rearrange the electrons, so that the forces aren't proportional to them. The size of that frequency then means little.", "With a Hubbard U, so large an imaginary mode, beside unusually noisy force constants, probably means that the electrons' calculated state is itself unstable, or nearly so, to an order of charges or orbitals that its cell or symmetry leaves out. It then doesn't show that the real crystal distorts. So none of its frequencies counts as a value.", "The remaining notes are on the crystal's structure and ground state.", "The crystal's relaxation moved far from the starting structure.", "The magnetic order is undecided, since the lowest states are too close to rank with confidence.", "The ground state's Fermi level lies about 0.9 eV above a gap of about 1.2 eV, with 2 electrons between them for every 22 atoms.", "The crystal comes out as a metal with its U, which suits insulators: a U favours moments, and an order of charges or orbitals that would open a gap can be missed."]}, "run_times": {"this_property": ["Our DFT code, r²SCAN+U single point, 353 runs (spin-polarised): from 37 s (22 atoms, 192 k-points) to 7.4 min (44 atoms, 96 k-points) on 16 vCPUs, summing to 22 h.", "phonopy, phonon spectrum and thermal properties from given force constants (22 atoms): 4 s on 4 vCPUs (Intel Xeon).", "phonopy, phonon density of states from given force constants (22 atoms): 3 s on 4 vCPUs (Intel Xeon).", "Together these used 352 vCPU-hours."]}}